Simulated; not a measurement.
{"formula": "Li3PdF6", "space_group": "R-3", "property": "band gap", "method": {"name": "HSE06, without phonons or spin–orbit coupling", "program": "dft", "known_error": "In our one test on a magnet of a 4d or 5d metal HSE06's gap was about 2 eV wider than the measured one, and in 44 magnetic insulators of 3d metals it missed by 0.7 eV on average."}, "notes": ["The least direct gap is taken within one spin.", "Coordinates of k are in the reciprocal axes of the conventional cell.", "The remaining notes are on the crystal's structure and ground state.", "r²SCAN can choose the wrong magnetic order, or give one to a crystal that really has none."], "caution": "The crystal's structure or ground state is in some doubt; see the notes after the results.", "values": {"band_gap_eV": 2.15, "gap_type": "between opposite spins", "valence_top_at": "zone-boundary point k = (0, 0.5, 1)", "conduction_bottom_at": "Γ", "least_direct_gap_eV": 2.17, "least_direct_gap_at": "zone-boundary point k = (0.5, 0, 0.5)"}, "structure": {"cell": {"a": 8.536, "c": 10.57}, "sites": [["Li", "18f", 0.0154, 0.2349, 0.21], ["Pd", "3a", 0, 0, 0], ["Pd", "3b", 0, 0, 0.5], ["F", "18f", 0.0099, 0.1922, 0.8634], ["F", "18f", 0.0262, 0.1938, 0.3942]], "relaxed_in": "r²SCAN", "starting_structure": "a calculated one from the Alexandria database"}, "ground_state": {"method": "r²SCAN", "program": "dft", "energy_above_hull_meV_per_atom": 55, "band_gap_eV": 0.61, "magnetic_order": "ferromagnetic", "kind_of_order_is_decided_in_this_method": false}, "notes_on_the_results": {"notes": ["The valence top is in the majority spin, and the conduction bottom in the other.", "The remaining notes are on the crystal's structure and ground state.", "The magnetic order is undecided, since the lowest states are too close to rank with confidence."]}, "run_times": {"this_property": ["HSE06 single point (20 atoms, 32 k-points, spin-polarised): 22 s on 16 vCPUs (Intel Xeon)."]}}